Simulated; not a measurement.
{"formula": "LiCmF4", "space_group": "I4_1/a", "property": "relaxed structure and formation energy", "method": {"name": "r²SCAN", "program": "dft", "known_error": "On compounds of Pa to Cm in our tests, with or without rVV10, it missed over 50 measured formation enthalpies by 0.07 to 0.08 eV per atom and 147 volumes by 2.2% on average."}, "notes": ["DFT took every step of the relaxation. No distortion of lower symmetry was looked for, except any that an order of spins or orbitals brings, so the crystal may be unstable against one.", "The values with spin–orbit coupling rest on a further run, with no atom moved and the spins started along c. All the others leave it out. With Pa to Cm we haven't tested the coupling's effect on the formation energy against measurement, and it can differ much between functionals and between programs.", "The hull is built from a list of measured and predicted phases of these elements, in the same method. Most of those were relaxed by a learned potential and then loosely by DFT, which in a few left the potential's cell as it was.", "In our tests the cohesive energies of Th to Cm missed by up to 1 eV per atom.", "The density takes Cm's mass number as 247.", "The formation energy is relative to bcc Li, antiferromagnetic distorted double hcp Cm and F₂ molecules.", "Nearly all the compounds of Cm from which the hull is built are copies of like elements' compounds, so a missing competing phase is likelier than usual.", "Curium has no stable isotope, so this crystal is radioactive.", "The gap of a halide in r²SCAN is typically 25 to 35% too narrow, by our tests.", "With spin–orbit coupling a gap in r²SCAN is usually too narrow, so it needn't be nearer the real one than the gap without.", "r²SCAN can choose the wrong magnetic order, or give one to a crystal that really has none."], "values": {"formation_energy_eV_per_atom": -3.886, "energy_above_hull_meV_per_atom": 18, "cohesive_energy_eV_per_atom": 5.36, "band_gap_eV": 4.93, "gap_is_direct": true, "least_direct_gap_eV": 4.93, "density_g_per_cm3": 7.03, "volume_Å3_per_atom": 12.99, "magnetic_order": "antiferromagnetic", "kind_of_order_is_decided_in_this_method": true, "net_moment_μB_per_formula_unit": 0.0, "formation_energy_with_spin_orbit_eV_per_atom": -3.867, "band_gap_with_spin_orbit_eV": 3.99, "dimensions_of_bonding": 3, "is_polar": false, "nearest_neighbours_Å": {"Li–F": 1.89, "Cm–F": 2.34}, "neighbours": {"Li": "4 F at 1.89 Å [LiF₄ tetrahedron, angles 103 to 124°]", "Cm": "8 F (4 at 2.34 and 4 at 2.40 Å) [CmF₈ triangular dodecahedron]", "F": "1 Li at 1.89 Å and 2 Cm at 2.34 and 2.40 Å"}, "shortest_distances_of_other_pairs_Å": {"Li–Cm": 3.72, "Li–Li": 3.85, "Cm–Cm": 3.85}, "lowest_mixture_of_other_formulas": [{"formula": "CmF3", "space_group": "Pnma", "share_of_atoms": 0.667, "formation_energy_eV_per_atom": -4.27, "structure_is_by_analogy": true}, {"formula": "LiF", "space_group": "Fm-3m", "share_of_atoms": 0.333, "formation_energy_eV_per_atom": -3.171, "structure_is_from": "the Materials Project"}], "energy_above_that_mixture_meV_per_atom": 18}, "structure": {"origin_choice": 2, "cell": {"a": 5.263, "c": 11.254}, "sites": [["Li", "4a", 0, 0.25, 0.125], ["Cm", "4b", 0, 0.25, 0.625], ["F", "16f", 0.155, 0.0259, 0.7957]], "relaxed_in": "r²SCAN", "before_relaxation": {"source": "a guess, made by putting other elements into another crystal's structure, with its cell estimated from like compounds, by learned potentials and a fit to DFT's volumes", "space_group": "C2/c", "cell": {"a": 7.484, "b": 11.061, "c": 5.304, "beta": 134.49}, "sites": [["Li", "4e", 0, 0.1222, 0.25], ["Cm", "4e", 0, 0.6255, 0.25], ["F", "8f", 0.1572, 0.2047, 0.1293], ["F", "8f", 0.221, 0.4549, 0.3112]]}}, "notes_on_the_results": {"notes": ["The crystal's relaxation began in space group C2/c with 12 atoms in the primitive cell, and ended within 0.03 Å of the higher symmetry of space group I4_1/a.", "Through its 4 F, Li shares corners with 8 Cm. Through its 8 F, Cm shares edges with 4 Cm, and corners with 8 Li.", "Another structure of this formula, one built by analogy with a form of KSmF₄, in space group Pnma, lies 40 meV per atom above the crystal.", "The relaxed crystal is itself among the listed phases, one built by analogy with a form of LiYF₄.", "The band gap is direct, at a point near k = (0.2, 0.31, 1). The valence bands are as high at a point near k = (0.12, 0.39, 1), to within 0.01 eV. The conduction bands are as low at a point near k = (0.26, 0.32, 0.06), to within 0.01 eV. Here k is in the reciprocal axes of the conventional cell."]}, "run_times": {"relaxation_and_ground_state": ["r²SCAN single point, 6 runs (spin-polarised): from 24 s (12 atoms, 60 k-points, light settings) to 40 s (12 atoms, 60 k-points) on 4 vCPUs (Intel Xeon), summing to 2.9 min.", "r²SCAN single point, 3 runs (24 atoms, spin-polarised, light settings): from 8 s (36 k-points) to 17 s (30 k-points) on 16 vCPUs, summing to 37 s.", "r²SCAN relaxation, 4 runs (12 atoms, spin-polarised): from 26 s (245 k-points, 2 steps) to 1.8 min (60 k-points, 10 steps) on 16 vCPUs, summing to 3.9 min.", "r²SCAN single point with band energies, 2 runs (12 atoms, 245 k-points, spin-polarised): 38 s (bands at 125 k-points) and 38 s (bands at 75 k-points) on 16 vCPUs (Intel Xeon).", "r²SCAN single point with band energies (12 atoms, 36 k-points, bands at 15 k-points, spin-polarised): 30 s on 4 vCPUs (Intel Xeon).", "r²SCAN+SOC single point with band energies, 2 runs (12 atoms, 36 k-points): 25 s (bands at 15 k-points) and 4.5 min (with a search for the band edges over many further k-points) on 16 vCPUs.", "Together these used 3.1 vCPU-hours."]}}